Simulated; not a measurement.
{"formula": "Zn2RhF8", "space_group": "C2/m", "property": "Bader charges", "method": {"name": "r²SCAN, with Bader's analysis of the density", "program": "our DFT code", "known_error": "In our tests on over 100 crystals, our DFT code's and VASP's mean charges of an element differed by 0.01 e in the median, and by about 0.3 e at most, in perchlorates, where our DFT code's match a calculation with all the electrons."}, "notes": ["Sites are numbered by element in the order of the structure's list, and are given only where an element's atoms differ by 0.05 e or more.", "A Bader charge is not an oxidation state: in a salt it's usually smaller, and in an alloy it also counts how the atoms share the space.", "Our own script averages the atoms' charges, and gives any maximum of the density on a bond between two like atoms of a non-metal or metalloid to those atoms.", "The remaining notes are on the crystal's structure and ground state.", "r²SCAN can choose the wrong magnetic order, or give one to a crystal that really has none."], "caution": "The crystal's structure or ground state is in some doubt; see the notes after the results.", "structure": {"cell": {"a": 9.241, "b": 6.808, "c": 4.186, "beta": 91.65}, "sites": [["Zn", "4i", 0.3786, 0, 0.2384], ["Rh", "2a", 0, 0, 0], ["F", "4i", 0.1723, 0, 0.281], ["F", "4i", 0.4051, 0, 0.7411], ["F", "8j", 0.0998, 0.2, 0.7765]], "relaxed_in": "r²SCAN", "starting_structure": "a calculated one from the Alexandria database"}, "values": {"mean_charges_e": {"Zn": 1.56, "Rh": 2.04, "F": -0.64}, "charges_of_unlike_sites_e": {"F1": -0.63, "F2": -0.75, "F3": -0.6}, "mean_basin_volumes_Å3": {"Zn": 8.7, "Rh": 10.6, "F": 12.9}}, "ground_state": {"method": "r²SCAN", "program": "our DFT code", "energy_above_hull_meV_per_atom": 55, "magnetic_order": "ferromagnetic", "kind_of_order_is_decided_in_this_method": false}, "notes_on_the_results": {"notes": ["The remaining notes are on the crystal's structure and ground state.", "The magnetic order is undecided, since the lowest states are too close to rank with confidence.", "The gap depends on the order: in r²SCAN and on the same k-points, another state, with opposed spins and no net moment, has a gap that is 0.06 eV wider.", "Without a U, the gap in r²SCAN of a compound with moments on an open d shell can be several times too narrow.", "The ground state leaves out spin–orbit coupling, which is strong on Rh, and can change or remove the moments, and with them the order and any gap."]}, "run_times": {"this_property": ["Our DFT code, r²SCAN single point with Bader charges (22 atoms, 162 k-points, spin-polarised): 69 s on 16 vCPUs (AMD EPYC)."]}}